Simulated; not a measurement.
{"formula": "CaY2MoO6", "space_group": "P1", "property": "orbital make-up of the electronic states", "method": {"name": "r²SCAN+U (U = 2.7 eV on Mo), with Löwdin's projections of the states", "program": "our DFT code", "known_error": "In our tests on eleven compounds of Cr to Ni, VASP's U, which acts on other orbitals than our DFT code's, gave the d states 1 to 9 points more of the valence edge, in one made the lowest empty state another band's, and moved the d states' centre up by up to 0.4 eV and the anion's p down by up to 0.6 in the five where those were compared, while another choice of orbitals often changes a share by 10 to 60% of itself."}, "notes": ["Our DFT code projects the states on free atoms' orbitals, made orthogonal by Löwdin's method, and our own script averages over energy, so counts and shares are approximate.", "A shell's centre is the mean energy of the middle 80% of its filled states, over all its element's atoms, and its marks are the means around their 10% and 90% points. Its count includes its share of the bonds, so a formally empty shell has one too.", "What a shell has below the lowest energy that is counted, as in the 2s bands of N, O and F, is left out, so its count can be short.", "Energies are from the valence-band top, and states are counted down to −12 eV. A shell may have gaps between its marks, so its centre is a mean and needn't be a level. Weight in a distant band can pull a mark far out, and the centre too.", "The U lowers the filled states of the shell that it acts on and raises the empty ones, so these figures depend on its size.", "The shares of the highest filled and the lowest empty state are means over any states that are degenerate with them. Those within 0.3 eV can differ, since a flatter band nearby can outweigh that state.", "The rest of the states lies in shells that aren't named, such as most elements' outer s, or in no orbital, as between the atoms. Most metals' empty p shells aren't projected on, so their neighbours' counts and shares take in part of that weight.", "The empty d shell of Ca is projected on for the shares, and not for the counts.", "The d shells of Ca and Y are wide enough to take in part of the neighbours' states, so their weight in the filled states can be too high.", "The remaining notes are on the crystal's structure and ground state.", "The gap in r²SCAN+U may be too narrow, but a U on Mo or W can also open a gap in a crystal that is really a metal.", "r²SCAN+U can choose the wrong magnetic order, or give one to a crystal that really has none."], "caution": "The crystal's structure or ground state is in some doubt; see the notes after the results.", "structure": {"cell": {"a": 5.63, "b": 5.645, "c": 5.876, "alpha": 117.83, "beta": 90.37, "gamma": 119.49}, "sites": [["Ca", "1a", 0, 0, 0], ["Y", "1a", 0.2138, 0.4358, 0.6507], ["Y", "1a", 0.7241, 0.4449, 0.1681], ["Mo", "1a", 0.5152, 0.0247, 0.5377], ["O", "1a", 0.137, 0.5384, 0.331], ["O", "1a", 0.323, 0.2008, 0.8075], ["O", "1a", 0.4068, 0.1875, 0.3407], ["O", "1a", 0.5988, 0.9314, 0.8152], ["O", "1a", 0.7756, 0.9236, 0.3403], ["O", "1a", 0.8839, 0.4915, 0.8176]], "relaxed_in": "r²SCAN+U (U = 2.7 eV on Mo)", "starting_structure": "a calculated one from the Alexandria database"}, "values": {"filled_shells": {"Y 4d": {"electrons_per_atom": 1.2, "centre_eV": -3.73, "lower_mark_eV": -5.0, "upper_mark_eV": -2.2}, "Mo 4d": {"electrons_per_atom": 3.7, "centre_eV": -3.54, "lower_mark_eV": -5.4, "upper_mark_eV": -0.1}, "O 2p": {"electrons_per_atom": 5.0, "centre_eV": -3.18, "lower_mark_eV": -4.9, "upper_mark_eV": -1.9}}, "shares_within_0.3_eV_of_the_valence_band_top_percent": {"Mo 4d": 51, "O 2p": 40, "Y 4d": 4, "Ca 3d": 1, "the rest": 4}, "shares_within_0.3_eV_of_the_conduction_band_bottom_percent": {"Mo 4d": 70, "O 2p": 21, "Y 4d": 5, "Ca 3d": 2, "the rest": 3}, "shares_of_the_highest_filled_state_percent": {"Mo 4d": 48, "O 2p": 45, "Y 4d": 3, "Ca 3d": 1, "the rest": 3}, "shares_of_the_lowest_empty_state_percent": {"Mo 4d": 68, "O 2p": 19, "Y 4d": 6, "Ca 3d": 2, "the rest": 4}}, "ground_state": {"method": "r²SCAN+U", "program": "our DFT code", "energy_above_hull_meV_per_atom": 73, "magnetic_order": "antiferromagnetic"}, "notes_on_the_results": {"notes": ["The remaining notes are on the crystal's structure and ground state.", "The electrons with a U may settle in several states, and this is the lowest that a search found in this cell."]}, "run_times": {"this_property": ["Our DFT code, r²SCAN+U single point with density of states, 2 runs (20 atoms, 75 k-points, 700-point k-mesh for the density of states, spin-polarised): 4.1 to 5.1 min each on 16 vCPUs (AMD EPYC).", "Of these, the runs added for the analysis of the shells (methods run: r²SCAN+U) used 66 vCPU-minutes.", "Of these, the runs added for the analysis of the band edges (methods run: r²SCAN+U) used 82 vCPU-minutes.", "A calculation may also rest on runs that weren't added for it."]}}